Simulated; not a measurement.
{"formula": "Sc2RuCu", "space_group": "P4/mmm", "property": "electric field gradients and quadrupole couplings", "method": {"name": "r²SCAN", "program": "dft", "known_error": "In our tests on 74 crystals, 83 quadrupole couplings of various elements lay typically 10% from the measured ones, and within 25% four times in five, though small ones can be far off."}, "notes": ["The gradients are for atoms at rest. Vzz is the tensor's principal value of largest size. A coupling is the size of eQVzz/h, for the isotope's tabulated quadrupole moment Q (Stone, IAEA, INDC(NDS)-0833, 2021)."], "caution": "Some of these results are doubtful; see the notes after them.", "values": {"sites": {"Sc": {"Vzz_1e21_V_per_m2": 0.68, "asymmetry": 0.0, "isotope": "45Sc", "quadrupole_coupling_size_MHz": 3.61, "highest_NQR_line_MHz": 0.773}, "Ru": {"Vzz_1e21_V_per_m2": 6.15, "asymmetry": 0.0, "isotope": "101Ru", "quadrupole_coupling_size_MHz": 68.4, "highest_NQR_line_MHz": 20.5}, "Cu": {"Vzz_1e21_V_per_m2": -1.72, "asymmetry": 0.0, "Vzz_axis": "along c", "isotope": "63Cu", "quadrupole_coupling_size_MHz": 9.15, "highest_NQR_line_MHz": 4.58}}}, "structure": {"cell": {"a": 3.227, "c": 6.42}, "sites": [["Sc", "2g", 0, 0, 0.2395], ["Ru", "1c", 0.5, 0.5, 0], ["Cu", "1d", 0.5, 0.5, 0.5]], "relaxed_in": "r²SCAN", "starting_structure": "a calculated one from the Open Quantum Materials Database"}, "ground_state": {"method": "r²SCAN", "program": "dft", "energy_above_hull_meV_per_atom": 0, "magnetic_order": "none"}, "notes_on_the_results": {"notes": ["By Löwdin's projections, Cu's d orbitals hold 9.71 electrons, and dxy + dx²−y² − (dxz + dyz)/2 − dz² is +0.01, with z along the axis of Vzz. These counts move charge from anions to cations, so they compare only between sites with like neighbours, and to about 0.03 electron. A positive imbalance makes Vzz more positive, but uneven p orbitals, which aren't counted, often outweigh it.", "At Sc and Ru, a coarser mesh of k-points may change the gradient by up to a quarter, or by 0.04 × 10²¹ V/m² where it is small.", "The remaining notes are on the crystal's structure and ground state.", "Learned potentials relaxed some other structures of this formula and put them higher, and DFT didn't calculate them, so one may still be lower."]}, "run_times": {"this_property": ["r²SCAN single point with electric field gradients (4 atoms, 15,000 k-points): 18 s on 16 vCPUs (AMD EPYC).", "r²SCAN single point with electric field gradients (4 atoms, 5,832 k-points): 25 s on 4 vCPUs (AMD EPYC).", "r²SCAN single point (4 atoms, 3,150 k-points): 20 s on 4 vCPUs (AMD EPYC).", "Together these used 7.8 vCPU-minutes."]}}